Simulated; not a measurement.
{"formula": "Bi25VO40", "space_group": "C2", "property": "Bader charges", "method": {"name": "r²SCAN, with Bader's analysis of the density", "program": "our DFT code", "known_error": "In our tests on over 100 crystals, our DFT code's and VASP's mean charges of an element differed by 0.01 e in the median, and by about 0.3 e at most, in perchlorates, where our DFT code's match a calculation with all the electrons."}, "notes": ["Sites are numbered by element in the order of the structure's list, and are given only where an element's atoms differ by 0.05 e or more.", "A Bader charge is not an oxidation state: in a salt it's usually smaller, and in an alloy it also counts how the atoms share the space.", "Our own script averages the atoms' charges, and gives any maximum of the density on a bond between two like atoms of a non-metal or metalloid to those atoms.", "The values leave out spin–orbit coupling.", "The remaining notes are on the crystal's structure and ground state.", "With spin–orbit coupling a gap in r²SCAN is usually too narrow, so it needn't be nearer the real one than the gap without."], "caution": "The crystal's structure or ground state is in some doubt; see the notes after the results.", "structure": {"cell": {"a": 14.591, "b": 10.28, "c": 14.561, "beta": 89.95}, "sites": [["Bi", "2a", 0, 0, 0], ["Bi", "4c", 0.0702, 1.0059, 0.2472], ["Bi", "4c", 0.0761, 0.506, 0.7533], ["Bi", "4c", 0.0766, 0.2041, 0.5995], ["Bi", "4c", 0.0862, 0.6898, 0.0953], ["Bi", "4c", 0.0908, 0.3279, 0.0825], ["Bi", "4c", 0.1026, 0.8454, 0.5762], ["Bi", "4c", 0.1479, 0.3484, 0.328], ["Bi", "4c", 0.1532, 0.8384, 0.8327], ["Bi", "4c", 0.1623, 0.1923, 0.8477], ["Bi", "4c", 0.1738, 0.703, 0.3463], ["Bi", "4c", 0.245, 0.0219, 0.0662], ["Bi", "4c", 0.2495, 0.0525, 0.4277], ["V", "2b", 0, 0.5268, 0.5], ["O", "4c", -0.002, 0.1382, 0.8864], ["O", "4c", 0.0002, 0.3245, 0.3027], ["O", "4c", 0.001, 0.6234, 0.5961], ["O", "4c", 0.001, 0.8415, 0.1821], ["O", "4c", 0.0546, 0.0336, 0.6859], ["O", "4c", 0.0547, 0.5334, 0.1936], ["O", "4c", 0.0963, 0.4299, 0.4989], ["O", "4c", 0.1211, 0.3839, 0.8674], ["O", "4c", 0.1239, 0.8899, 0.3647], ["O", "4c", 0.14, 0.8945, 0.9939], ["O", "4c", 0.1309, 0.1616, 0.3823], ["O", "4c", 0.1298, 0.6479, 0.8704], ["O", "4c", 0.1797, 0.1985, 0.0001], ["O", "4c", 0.1763, 0.2747, 0.1901], ["O", "4c", 0.1805, 0.7729, 0.6834], ["O", "4c", 0.1823, 0.5129, 0.0557], ["O", "4c", 0.1863, 0.2675, 0.6797], ["O", "4c", 0.1896, 1.0154, 0.5556], ["O", "4c", 0.1919, 0.757, 0.1784], ["O", "4c", 0.2002, 0.724, 0.4969]], "relaxed_in": "r²SCAN", "starting_structure": "a calculated one from the Materials Project"}, "values": {"mean_charges_e": {"Bi": 1.88, "V": 2.22, "O": -1.23}, "charges_of_unlike_sites_e": {"Bi1": 1.79, "Bi2": 1.87, "Bi3": 1.89, "Bi4": 1.89, "Bi5": 1.88, "Bi6": 1.89, "Bi7": 1.88, "Bi8": 1.89, "Bi9": 1.87, "Bi10": 1.89, "Bi11": 1.89, "Bi12": 1.88, "Bi13": 1.89, "O1": -1.27, "O2": -1.25, "O3": -1.14, "O4": -1.26, "O5": -1.23, "O6": -1.23, "O7": -1.15, "O8": -1.22, "O9": -1.23, "O10": -1.27, "O11": -1.23, "O12": -1.23, "O13": -1.25, "O14": -1.22, "O15": -1.24, "O16": -1.23, "O17": -1.23, "O18": -1.23, "O19": -1.23, "O20": -1.24}, "mean_basin_volumes_Å3": {"Bi": 20.2, "V": 7.3, "O": 14.5}}, "ground_state": {"method": "r²SCAN", "program": "our DFT code", "energy_above_hull_meV_per_atom": 3, "magnetic_order": "none"}, "notes_on_the_results": {"notes": ["The remaining notes are on the crystal's structure and ground state.", "The ground state's band edges weren't searched for again with spin–orbit coupling, so its gap with that may be too wide.", "Without spin–orbit coupling, a wide gap in r²SCAN of an oxide of Bi is typically within about 10% of the measured edge of absorption."]}, "run_times": {"this_property": ["Our DFT code, r²SCAN single point with Bader charges (66 atoms, 48 k-points): 1.9 min on 16 vCPUs (AMD EPYC)."]}}